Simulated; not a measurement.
{"formula": "CaLaMg2Ge2", "space_group": "P-3m1", "property": "electric field gradients and quadrupole couplings", "method": {"name": "r²SCAN", "program": "dft", "known_error": "In our tests on 74 crystals, 83 quadrupole couplings of various elements lay typically 10% from the measured ones, and within 25% four times in five, though small ones can be far off."}, "notes": ["The gradients are for atoms at rest. Vzz is the tensor's principal value of largest size. A coupling is the size of eQVzz/h, for the isotope's tabulated quadrupole moment Q (Stone, IAEA, INDC(NDS)-0833, 2021)."], "caution": "Some of these results are doubtful; see the notes after them.", "structure": {"cell": {"a": 4.647, "c": 7.621}, "sites": [["Ca", "1a", 0, 0, 0], ["La", "1b", 0, 0, 0.5], ["Mg", "2d", "1/3", "2/3", 0.2134], ["Ge", "2d", "1/3", "2/3", 0.7616]], "relaxed_in": "r²SCAN", "starting_structure": "a calculated one from the Alexandria database"}, "values": {"sites": {"Ca": {"Vzz_1e21_V_per_m2": -0.82, "asymmetry": 0.0, "isotope": "43Ca", "quadrupole_coupling_size_MHz": 0.811, "highest_NQR_line_MHz": 0.174}, "La": {"Vzz_1e21_V_per_m2": -1.8, "asymmetry": 0.0, "Vzz_axis": "along c", "isotope": "139La", "quadrupole_coupling_size_MHz": 8.95, "highest_NQR_line_MHz": 1.92}, "Mg": {"Vzz_1e21_V_per_m2": 2.27, "asymmetry": 0.0, "isotope": "25Mg", "quadrupole_coupling_size_MHz": 10.9, "highest_NQR_line_MHz": 3.28}, "Ge": {"Vzz_1e21_V_per_m2": 2.09, "asymmetry": 0.0, "isotope": "73Ge", "quadrupole_coupling_size_MHz": 9.9, "highest_NQR_line_MHz": 1.65}}}, "ground_state": {"method": "r²SCAN", "program": "dft", "energy_above_hull_meV_per_atom": 75, "magnetic_order": "none"}, "notes_on_the_results": {"notes": ["At Ca, Mg and Ge, a coarser mesh of k-points may change the gradient by up to a quarter, or by 0.04 × 10²¹ V/m² where it is small."]}, "run_times": {"this_property": ["r²SCAN single point with electric field gradients (6 atoms, 3,300 k-points): 10 s on 16 vCPUs (AMD EPYC).", "r²SCAN single point with electric field gradients (6 atoms, 1,728 k-points): 22 s on 4 vCPUs (AMD EPYC).", "Together these used 4.1 vCPU-minutes."]}}